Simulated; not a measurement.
{"formula": "HfZr2Se6", "space_group": "P-3m1", "property": "orbital make-up of the electronic states", "method": {"name": "r²SCAN+rVV10, with Löwdin's projections of the states", "program": "our DFT code", "known_error": "In our tests on 61 crystals, our DFT code and VASP agreed within 0.05 eV on a centre and 1 point on a share nine times in ten, but another choice of orbitals often changes a share by 10 to 60% of itself, and typically moves a centre by 0.1 eV, or by 0.3 for an early metal's d and 0.7 for a metal's p."}, "notes": ["Our DFT code projects the states on free atoms' orbitals, made orthogonal by Löwdin's method, and our own script averages over energy, so counts and shares are approximate.", "A shell's centre is the mean energy of the middle 80% of its filled states, over all its element's atoms, and its marks are the means around their 10% and 90% points. Its count includes its share of the bonds, so a formally empty shell has one too.", "Energies are from the valence-band top, and states are counted down to −17 eV. A shell may have gaps between its marks, so its centre is a mean and needn't be a level. Weight in a distant band can pull a mark far out, and the centre too.", "The shares of the highest filled and the lowest empty state are means over any states that are degenerate with them. Those within 0.3 eV can differ, since a flatter band nearby can outweigh that state.", "The rest of the states lies in shells that aren't named, such as most elements' outer s, or in no orbital, as between the atoms. Most metals' empty p shells aren't projected on, so their neighbours' counts and shares take in part of that weight.", "These states are calculated without spin–orbit coupling, which would split Hf 5d and Se 4p.", "The remaining notes are on the crystal's structure and ground state.", "With spin–orbit coupling a gap in r²SCAN+rVV10 is usually too narrow, so it needn't be nearer the real one than the gap without."], "caution": "The crystal's structure or ground state is in some doubt; see the notes after the results.", "structure": {"cell": {"a": 3.776, "c": 18.574}, "sites": [["Hf", "1a", 0, 0, 0], ["Zr", "2c", 0, 0, 0.3333], ["Se", "2d", "1/3", "2/3", 0.0834], ["Se", "2d", "1/3", "2/3", 0.418], ["Se", "2d", "1/3", "2/3", 0.7515]], "relaxed_in": "r²SCAN+rVV10", "starting_structure": "a calculated one, made by putting other elements into a structure from the Materials Project or the Crystallography Open Database and relaxing it with the learned potential PET-OMat"}, "values": {"filled_shells": {"Hf 5d": {"electrons_per_atom": 2.6, "centre_eV": null, "lower_mark_eV": null, "upper_mark_eV": -1.7}, "Zr 4d": {"electrons_per_atom": 2.7, "centre_eV": null, "lower_mark_eV": null, "upper_mark_eV": -1.6}, "Se 4p": {"electrons_per_atom": 4.5, "centre_eV": -2.56, "lower_mark_eV": -4.2, "upper_mark_eV": -1.0}}, "shares_within_0.3_eV_of_the_valence_band_top_percent": {"Se 4p": 95, "Zr 4d": 3, "Hf 5d": 1, "the rest": 2}, "shares_within_0.3_eV_of_the_conduction_band_bottom_percent": {"Zr 4d": 73, "Se 4p": 18, "Hf 5d": 4, "the rest": 6}, "shares_of_the_highest_filled_state_percent": {"Se 4p": 98, "the rest": 2}, "shares_of_the_lowest_empty_state_percent": {"Zr 4d": 75, "Se 4p": 15, "Hf 5d": 6, "the rest": 5}}, "ground_state": {"method": "r²SCAN+rVV10", "program": "our DFT code", "energy_above_hull_meV_per_atom": 1, "magnetic_order": "none"}, "notes_on_the_results": {"notes": ["Part of Hf 5d lies far down, among the s bands, which pull its lower mark down to −10.7 eV, and can pull its centre too, which comes out at −3.60 eV, so neither is given as a value.", "Part of Zr 4d lies far down, among the s bands, which pull its lower mark down to −9.1 eV, and can pull its centre too, which comes out at −3.14 eV, so neither is given as a value.", "The remaining notes are on the crystal's structure and ground state.", "The crystal's relaxation moved far from the starting structure.", "At its size, the gap in r²SCAN+rVV10 is typically 20 to 40% too narrow, by our tests, and can be under half the real one."]}, "run_times": {"this_property": ["Our DFT code, r²SCAN+rVV10 single point with density of states (9 atoms, 243 k-points, 867-point k-mesh for the density of states): 16 s on 16 vCPUs (AMD EPYC)."]}}